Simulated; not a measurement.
{"defect": "a vacancy of N", "place": "4.1 Å into the amorphous Si₃N₄ from interface 2, amorphous Si₃N₄ over amorphous Al₂O₃", "stack": "amorphous Al₂O₃ on amorphous Si₃N₄", "series": ["the N vacancy in a stack of amorphous Al₂O₃ on amorphous Si₃N₄, by its depth at interface 2, amorphous Si₃N₄ over amorphous Al₂O₃"], "model": "The clean cell has 256 atoms and is 11.0 × 11.0 Å in the plane. It repeats 12 Å of amorphous Si₃N₄ and 11 Å of amorphous Al₂O₃, with no vacuum. The periodic stack has 12 Å of amorphous Si₃N₄ and 11 Å of amorphous Al₂O₃, with two abrupt interfaces and no hydrogen. Both glasses were melted and quenched together, with walls to keep their atoms from mixing, on the learned potential NEP89, and then annealed on the learned potential PET-MAD, while a restraint kept the layers from polarising along the normal. This one was chosen from 8 that r²SCAN relaxed, by their energies, gaps, built-in fields and odd coordinations. r²SCAN aged it by keeping whichever of 280 local disturbances lowered it, and relaxed its atoms and its period at a fixed area. It keeps a mean in-plane compression of 3 GPa, the interfaces' own included. The disorder of so small a cell leaves a built-in field of about 0.4 V/nm in the amorphous Si₃N₄ and 0.8 V/nm in the amorphous Al₂O₃, in r²SCAN. It is one model of many possible local structures. Its offsets depend much on the model, and shouldn't be taken for a real stack's. It puts Al₂O₃'s conduction edge over 1 eV under Si₃N₄'s, where this study's stacks of each on Si imply about 0.3 eV.", "method": "Plane-wave PAW DFT in our DFT code, with waves that fade out about a cutoff of 510 eV and end at 561, the one k-point (¼, ¼, ¼) and 0.01 eV of Gaussian smearing. The meta-GGA r²SCAN and the screened hybrid HSE06 each relaxed all the atoms, at a fixed lattice. The learned potential PET-MAD, which knows no charge, relaxed 60 starts near this site and proposed 14 forms. Rough neutral single points, and then the relaxed states' orbitals, suggested which charges could be stable with the Fermi level between about -0.2 and 4.4 eV on HSE06's scale below. No charge past ±4 was tried, nor past ±2 in a cell that differs from the clean one only by an O atom or an added H. r²SCAN relaxed the likeliest forms, and some that were built by rule, with the charge +3, +2, +1, 0 or −1. In each charge that it held, it also relaxed any new form among the lowest two that another learned potential found from those forms and 32 or more distortions. That search had two rounds, whose starts and forms are counted together, repeats included. The second had more and other distortions, and handed up to twice as many forms to r²SCAN. HSE06 relaxed the lowest of them and further starts, with the charge +3, +2, +1, 0 or −1. Each charge's lowest state was then solved again, in every functional, with a free spin and a search for lower electronic states. A charge counts only if it stays at the defect. Its periodic images are removed by this study's own solution of Komsa and Pasquarello's model, with a Gaussian charge and a fitted dipole between layers of calculated permittivity, lined up at the far atoms. As a check, HSE06 relaxed each state again in a cell of twice the area, without that search. A layer's band edges are calculated apart, in the same functional on a k-mesh, and lined up by the potential at its inner atoms. They are the bulk material's, and lack a thin layer's confinement, though a monolayer's are those of the lone sheet. A crystal's have r²SCAN's shift from spin–orbit coupling, which nothing else has, and a glass's lie in the tails of its bands. No energy has vibrations or temperature.", "known_errors": "Against 10 measured levels of dangling bonds at Si and SiC under SiO₂, HSE06 was 0.58 eV off on average (28% of the gap). That failed our check, as it did no better between like cases than predicting no change. On Si its +1/0 levels were on average 0.31 eV too low (28%), and its 0/−1 levels 0.13 eV too high (12%). On SiC those of a C adatom over a second-layer C, which may not be the measured centre, were 2.01 eV too high (62%). Against 46 measured levels of main-group defects in bulk crystals, placed in the middle of such stacks' channels, HSE06 gave a value for 43, and was 0.13 eV off on average (7% of the gap). That missed our marks, but beat predicting no change between like cases. Against 24 measured levels of transition metals placed likewise, HSE06 was 0.18 eV off on average (13% of the gap). That passed our check. Against 9 measured levels in insulators, which are less surely assigned, HSE06 gave a value for 7, and was 0.54 eV off on average (8% of the insulator's calculated gap), mostly too low. That missed our marks, but beat predicting no change between like cases. Against 36 measured valence offsets at insulators, HSE06 was 0.73 eV off on average (36% of their size), mostly too low. That missed our marks, but beat predicting no change between like cases. HSE06's isotropic hyperfine couplings were a median of 22% from 9 measured ones. That missed our marks, but beat predicting no change between like cases. This stack's HSE06 barrier for electrons from amorphous Si₃N₄ into amorphous Al₂O₃, as a mean over its interfaces, is 1.60 eV (29% of the latter layer's calculated gap) under the difference of their measured barriers on Si, and has the opposite sign, so which side's band edge is the higher is probably wrong here. At the nitride's K centre (a dangling bond on Si with three N behind it), HSE06 had the neutral's spin on that Si, as measured, at 6 of 6 sites, and the measured negative U at 2 of 6 sites (with no value at 1). The mean of its two levels was 1.22 eV too low (27% of the gap). This is no independent check. A 4×4 k-mesh moved r²SCAN's formation energies of seven defects by up to 0.03 eV (about 1%) in a stack on Si that is 12 Å wide, and a Si vacancy's by 0.18 eV (about 5%) in one of 11 Å. The search for forms had one round unless the method says two, and it can miss a lower one, above all in a glass. After one round, a harder search put some charge over 0.1 eV lower in r²SCAN in 18 of 70 random defects, by 0.55 eV on average (19% of those formation energies) and up to 1.3. After two, a third round did so in 8 of 50 others, by 0.47 eV on average (23% of those formation energies) and up to 1.0. A state with fewer than two unpaired electrons had our DFT code's light search for lower electronic states, and its standard one lowered none of 180 such states. In 139 defects, VASP's r²SCAN levels on the same structures differed by 0.02 eV on average (0.8% of the first layer's HSE06 gap).", "notes": ["In charge +1 the atoms ended in different forms in HSE06 and r²SCAN, so part of their difference is one of structure.", "In HSE06's charge +3 and +2 the defect's rebonding has left Si1 short of a bond, about 5 Å away and 4.1 Å into the amorphous Si₃N₄ from interface 1, amorphous Si₃N₄ under amorphous Al₂O₃. A carrier on such an atom counts as staying at the defect, but the place given and the model of the images don't follow it there. ", "A cell of twice the area moves HSE06's energy of charge +3 by +0.16 eV, so the values aren't converged to better than that.", "A level within about 1 eV of an edge of amorphous Si₃N₄ may be that of a carrier which the glass traps by itself, beside the defect.", "In HSE06 the conduction band of amorphous Al₂O₃ reaches into the gap of amorphous Si₃N₄, to 3.31 eV, so a level or a Fermi level over that lies in that band."], "conventions": "Edges, levels and orbitals count from each functional's own valence edge of amorphous Si₃N₄, where that layer comes nearest to the defect. A formation energy has the Fermi level there, and exchanges atoms with N₂ molecules. Atoms keep their numbers in the clean stack. The near atoms' places count from the defect's centre, with z across the layers. Each is at its periodic image nearest that, so a bond may cross the cell's edge. An IAO charge is an atom's charge in our DFT code's intrinsic atomic orbitals. A distortion includes any shift of whole layers against each other, which so small a cell can exaggerate.", "the_site_in_the_clean_stack_in_HSE06": {"atoms": [{"atom": "N101", "bonds_angstrom": ["Si 1.607", "Si 1.639"], "bond_angles_degrees": [116.1], "iao_charge": -1.16}], "distances_between_its_neighbours_angstrom": [2.75]}, "band_edges_eV": {"HSE06": {"amorphous Si₃N₄": {"valence": 0.0, "conduction": 4.44}, "amorphous Al₂O₃": {"valence": -2.13, "conduction": 3.31}}, "HISS": {"amorphous Si₃N₄": {"valence": 0.0, "conduction": 5.27}, "amorphous Al₂O₃": {"valence": -2.33, "conduction": 4.18}}, "TASK": {"amorphous Si₃N₄": {"valence": 0.0, "conduction": 4.51}, "amorphous Al₂O₃": {"valence": -2.08, "conduction": 4.04}}, "r²SCAN": {"amorphous Si₃N₄": {"valence": 0.0, "conduction": 3.55}, "amorphous Al₂O₃": {"valence": -1.91, "conduction": 2.47}}}, "lowest held charges as the Fermi level rises through the gap of amorphous Si₃N₄": {"HSE06": ["+3", "+1", "0", "−1"], "HISS": ["+3", "+1", "0", "−1"], "TASK": ["+1", "0", "−1"], "r²SCAN": ["+1", "0", "−1"]}, "charge_transition_levels": [{"charges": "+3/+2", "eV": {"HSE06": 0.59, "HISS": 1.1, "TASK": 0.09, "r²SCAN": -0.08}, "against amorphous Si₃N₄": {"in the gap": ["HSE06", "HISS", "TASK"], "under the valence edge": ["r²SCAN"]}, "in_HSE06": {"both_charges_can_be_the_lowest": false, "mass_weighted_distortion_angstrom_root_u": 3.6, "from the edges of amorphous Si₃N₄, eV": {"over_valence": 0.59, "under_conduction": 3.85}, "from the edges of amorphous Al₂O₃, eV": {"over_valence": 2.71, "under_conduction": 2.72}, "at the fixed atoms of charge +3": {"vertical_level_eV": 2.48, "relaxation_energy_eV": 1.89}, "eV in a cell of twice the area": 0.55}}, {"charges": "+3/+1", "eV": {"HSE06": 0.31, "HISS": 0.77, "TASK": -0.18, "r²SCAN": -0.28}, "against amorphous Si₃N₄": {"in the gap": ["HSE06", "HISS"], "under the valence edge": ["TASK", "r²SCAN"]}, "in_HSE06": {"both_charges_can_be_the_lowest": true, "mass_weighted_distortion_angstrom_root_u": 6.0, "note": "The two charges differ in their bonds, so the distortion and any relaxation energy include that rebonding, which may have a barrier.", "from the edges of amorphous Si₃N₄, eV": {"over_valence": 0.31, "under_conduction": 4.13}, "from the edges of amorphous Al₂O₃, eV": {"over_valence": 2.44, "under_conduction": 3.0}, "eV in a cell of twice the area": 0.28}}, {"charges": "+2/+1", "eV": {"HSE06": 0.04, "HISS": 0.43, "TASK": -0.45, "r²SCAN": -0.47}, "against amorphous Si₃N₄": {"in the gap": ["HSE06", "HISS"], "under the valence edge": ["TASK", "r²SCAN"]}, "in_HSE06": {"both_charges_can_be_the_lowest": false, "mass_weighted_distortion_angstrom_root_u": 3.0, "from the edges of amorphous Si₃N₄, eV": {"over_valence": 0.04, "under_conduction": 4.4}, "from the edges of amorphous Al₂O₃, eV": {"over_valence": 2.17, "under_conduction": 3.27}, "at the fixed atoms of charge +2": {"vertical_level_eV": 1.51, "relaxation_energy_eV": 1.47}, "eV in a cell of twice the area": 0.01}}, {"charges": "+1/0", "eV": {"HSE06": 2.93, "HISS": 3.41, "TASK": 2.04, "r²SCAN": 2.05}, "against amorphous Si₃N₄": {"in the gap": ["HSE06", "HISS", "TASK", "r²SCAN"]}, "in_HSE06": {"both_charges_can_be_the_lowest": true, "mass_weighted_distortion_angstrom_root_u": 12.0, "note": "The two charges differ in their bonds, so the distortion and any relaxation energy include that rebonding, which may have a barrier.", "from the edges of amorphous Si₃N₄, eV": {"over_valence": 2.93, "under_conduction": 1.52}, "from the edges of amorphous Al₂O₃, eV": {"over_valence": 5.05, "under_conduction": 0.38}, "at the fixed atoms of charge 0": {"vertical_level_eV": 0.88, "relaxation_energy_eV": 2.05}, "eV in a cell of twice the area": 2.8}}, {"charges": "0/−1", "eV": {"HSE06": 2.98, "HISS": 3.63, "TASK": 2.69, "r²SCAN": 2.38}, "against amorphous Si₃N₄": {"in the gap": ["HSE06", "HISS", "TASK", "r²SCAN"]}, "in_HSE06": {"both_charges_can_be_the_lowest": true, "mass_weighted_distortion_angstrom_root_u": 2.2, "from the edges of amorphous Si₃N₄, eV": {"over_valence": 2.98, "under_conduction": 1.46}, "from the edges of amorphous Al₂O₃, eV": {"over_valence": 5.11, "under_conduction": 0.33}, "at the fixed atoms of charge 0": {"vertical_level_eV": 3.8}, "at the fixed atoms of charge −1": {"vertical_level_eV": 2.0, "relaxation_energy_eV": 0.98}, "eV in a cell of twice the area": 2.99}}], "U = E(q+1) + E(q−1) − 2E(q), in eV, by q": {"+2": {"HSE06": -0.55, "HISS": -0.66, "TASK": -0.54, "r²SCAN": -0.39}, "+1": {"HSE06": 2.89, "HISS": 2.98, "TASK": 2.49, "r²SCAN": 2.52}, "0": {"HSE06": 0.05, "HISS": 0.22, "TASK": 0.65, "r²SCAN": 0.32}}, "charge_states": [{"charge": "+3", "formation_energy_eV": {"HSE06": -0.95, "HISS": -2.1, "r²SCAN": 1.12}, "in_HSE06": {"net_spin_moment_mu_B": 0, "atoms": [{"atom": "Si23", "bonds_angstrom": {"N63": 1.69, "N88": 1.718, "N95": 1.741, "N77": 1.803}, "bond_angles_degrees": [87.7, 87.8, 93.5, 118.8, 128.0, 144.7], "iao_charge": 1.52, "iao_charge_in_the_clean_stack": 1.46}, {"atom": "Si6", "bonds_angstrom": {"N104": 1.652, "N62": 1.655, "N95": 1.662}, "bond_angles_degrees": [115.4, 121.9, 122.3], "iao_charge": 1.53, "iao_charge_in_the_clean_stack": 1.46}, {"atom": "Si1", "bonds_angstrom": {"N109": 1.643, "N102": 1.648, "N69": 1.657}, "bond_angles_degrees": [115.5, 116.6, 127.8], "iao_charge": 1.5, "iao_charge_in_the_clean_stack": 1.5}, {"atom": "N95", "bonds_angstrom": {"Si6": 1.662, "Si23": 1.741, "Si52": 1.805}, "bond_angles_degrees": [95.9, 128.3, 135.7], "iao_charge": -1.09, "iao_charge_in_the_clean_stack": -1.1}], "distances_across_the_defect_angstrom": {"Si23–Si6": 3.06}, "new_bonds_angstrom": {"Si8–N94": 2.04, "Si23–N95": 1.74}, "broken_bonds_angstrom": {"Si1–N95": 3.67}, "largest_move_of_a_host_atom_angstrom": {"within 5 Å": 1.27, "beyond": 0.77}, "localised_orbitals": [{"eV": 2.15, "spin": "both", "filling": 0.0, "share_on_the_near_atoms": 0.45, "largest_shares": {"Si1": 0.22, "Si6": 0.22, "N104": 0.08, "N95": 0.06}}, {"eV": 3.13, "spin": "both", "filling": 0.0, "share_on_the_near_atoms": 0.6, "largest_shares": {"Si6": 0.28, "Si1": 0.08, "N104": 0.08, "N95": 0.06}}], "included_correction_for_periodic_images_eV": 1.05, "near_atoms_angstrom": {"N95": [-1.08, -1.05, 0.68], "Si23": [-1.58, 0.62, 0.74], "Si6": [0.43, -1.68, 0.98], "N63": [-1.67, 2.06, -0.14], "N62": [1.32, -2.43, -0.19], "N88": [-1.15, 1.57, 2.11], "N104": [1.05, -1.36, 2.48], "Si52": [-2.66, -1.69, 0.09], "N77": [-3.22, 0.07, 0.23], "N80": [3.2, -0.39, -1.13], "N61": [1.76, 1.13, -2.91], "N124": [-2.73, -1.7, -1.6], "Si15": [3.04, -1.95, -0.4], "Si26": [-1.94, 2.93, 1.36], "Si25": [-3.42, -0.12, -1.6], "N73": [-2.66, 1.1, -2.54], "Si19": [-2.62, 2.47, -1.51], "Si1": [-1.35, -3.05, 3.75], "N102": [-2.65, -2.04, 3.8], "N69": [-0.03, -2.6, 4.66], "N109": [-1.55, -4.43, 2.88]}}, "change of HSE06's formation energy in a cell of twice the area, eV": 0.16, "higher_forms_without_the_electronic_search": {"r²SCAN": [{"eV_higher": 0.45, "net_spin_moment_mu_B": 0, "new_bonds_angstrom": {"Si6–N113": 1.83, "Si8–N94": 1.73, "Si13–O182": 1.8, "Si26–N59": 1.95, "Si28–N63": 1.96, "Al131–O184": 2.0}, "broken_bonds_angstrom": {"Si8–N113": 2.74, "Si28–N77": 2.98}}]}}, {"charge": "+2", "formation_energy_eV": {"HSE06": -0.36, "HISS": -1.0, "r²SCAN": 1.04}, "in_HSE06": {"net_spin_moment_mu_B": 1, "atoms": [{"atom": "Si23", "bonds_angstrom": {"N63": 1.692, "N95": 1.713, "N88": 1.726, "N77": 1.823}, "bond_angles_degrees": [87.7, 88.0, 92.4, 119.4, 127.0, 145.1], "iao_charge": 1.52, "iao_charge_in_the_clean_stack": 1.46}, {"atom": "Si6", "bonds_angstrom": {"N104": 1.679, "N95": 1.697, "N62": 1.714}, "bond_angles_degrees": [113.2, 115.5, 116.4], "iao_charge": 1.31, "iao_charge_in_the_clean_stack": 1.46}, {"atom": "Si1", "bonds_angstrom": {"N109": 1.668, "N102": 1.699, "N69": 1.714}, "bond_angles_degrees": [109.0, 110.8, 122.0], "iao_charge": 1.28, "iao_charge_in_the_clean_stack": 1.5}, {"atom": "N95", "bonds_angstrom": {"Si6": 1.697, "Si23": 1.713, "Si52": 1.783}, "bond_angles_degrees": [96.8, 128.7, 133.7], "iao_charge": -1.09, "iao_charge_in_the_clean_stack": -1.1}], "distances_across_the_defect_angstrom": {"Si23–Si6": 3.14}, "new_bonds_angstrom": {"Si8–N94": 2.11, "Si23–N95": 1.71}, "broken_bonds_angstrom": {"Si1–N95": 3.3}, "largest_move_of_a_host_atom_angstrom": {"within 5 Å": 1.29, "beyond": 0.39}, "hirshfeld_spins": {"Si1": 0.26, "Si6": 0.24, "N104": 0.11, "N95": 0.06}, "hyperfine_couplings_MHz": [{"atom": "Si1", "isotope": "Si-29", "isotropic": -224.3, "principal_values": [-283.7, -194.7, -194.4]}, {"atom": "Si6", "isotope": "Si-29", "isotropic": -100.5, "principal_values": [-150.8, -76.4, -74.1]}, {"atom": "N95", "isotope": "N-14", "isotropic": 20.8, "principal_values": [17.4, 17.7, 27.4]}, {"atom": "Si23", "isotope": "Si-29", "isotropic": -20.2, "principal_values": [-24.7, -18.0, -17.8]}], "localised_orbitals": [{"eV": 1.16, "spin": "down", "filling": 0.0, "share_on_the_near_atoms": 0.46, "largest_shares": {"Si1": 0.25, "Si6": 0.24, "N104": 0.1, "N95": 0.07}}, {"eV": 3.34, "spin": "up", "filling": 0.0, "share_on_the_near_atoms": 0.43, "largest_shares": {"Si6": 0.24, "Si1": 0.17, "N62": 0.05, "N95": 0.04}}], "included_correction_for_periodic_images_eV": 0.52, "near_atoms_angstrom": {"N95": [-1.08, -1.05, 0.66], "Si23": [-1.55, 0.6, 0.72], "Si6": [0.28, -1.9, 1.2], "N63": [-1.67, 2.04, -0.15], "N62": [1.27, -2.48, -0.07], "N88": [-1.13, 1.55, 2.1], "N104": [1.11, -1.23, 2.5], "Si52": [-2.65, -1.69, 0.09], "N77": [-3.23, 0.07, 0.22], "N80": [3.17, -0.4, -1.12], "Si15": [2.96, -1.95, -0.36], "N61": [1.74, 1.13, -2.91], "N124": [-2.74, -1.7, -1.6], "Si26": [-1.93, 2.9, 1.36], "Si25": [-3.43, -0.13, -1.6], "N73": [-2.68, 1.09, -2.54], "Si19": [-2.63, 2.46, -1.5], "Si1": [-1.18, -2.92, 3.37], "N102": [-2.6, -2.06, 3.72], "N69": [-0.02, -2.6, 4.59], "N109": [-1.54, -4.48, 2.89]}}, "change of HSE06's formation energy in a cell of twice the area, eV": 0.12, "higher_forms_without_the_electronic_search": {"r²SCAN": [{"eV_higher": 0.37, "net_spin_moment_mu_B": 1, "new_bonds_angstrom": {"Si6–N113": 1.84, "Si8–N94": 1.73, "Si13–O182": 1.79, "Si26–N59": 2.06, "Si28–N63": 1.93}, "broken_bonds_angstrom": {"Si8–N113": 2.73, "Si13–N94": 2.25, "Si28–N77": 2.69}}, {"eV_higher": 0.43, "net_spin_moment_mu_B": 1, "new_bonds_angstrom": {"Si6–N113": 1.85, "Si8–N94": 1.73, "Si13–O182": 1.81}, "broken_bonds_angstrom": {"Si8–N113": 2.71}}]}}, {"charge": "+1", "formation_energy_eV": {"HSE06": -0.32, "HISS": -0.57, "r²SCAN": 0.57}, "in_HSE06": {"net_spin_moment_mu_B": 0, "atoms": [{"atom": "Si23", "bonds_angstrom": {"N95": 1.683, "N63": 1.69, "N88": 1.732, "N77": 1.838}, "bond_angles_degrees": [87.8, 88.7, 91.8, 119.8, 126.3, 144.6], "iao_charge": 1.51, "iao_charge_in_the_clean_stack": 1.46}, {"atom": "Si6", "bonds_angstrom": {"N104": 1.705, "N95": 1.724, "N62": 1.786, "Si1": 2.413}, "bond_angles_degrees": [88.8, 99.9, 105.6, 108.1, 116.3, 138.2], "iao_charge": 1.12, "iao_charge_in_the_clean_stack": 1.46}, {"atom": "Si1", "bonds_angstrom": {"N109": 1.691, "N102": 1.752, "N69": 1.773, "Si6": 2.413}, "bond_angles_degrees": [100.8, 102.9, 106.0, 113.4, 115.8, 117.8], "iao_charge": 1.12, "iao_charge_in_the_clean_stack": 1.5}, {"atom": "N95", "bonds_angstrom": {"Si23": 1.683, "Si6": 1.724, "Si52": 1.769}, "bond_angles_degrees": [97.4, 123.2, 134.7], "iao_charge": -1.1, "iao_charge_in_the_clean_stack": -1.1}], "distances_across_the_defect_angstrom": {"Si23–Si6": 3.14}, "new_bonds_angstrom": {"Si1–Si6": 2.41, "Si23–N95": 1.68}, "broken_bonds_angstrom": {"Si1–N95": 3.2}, "largest_move_of_a_host_atom_angstrom": {"within 5 Å": 1.36, "beyond": 0.24}, "included_correction_for_periodic_images_eV": 0.16, "near_atoms_angstrom": {"N95": [-1.08, -0.99, 0.61], "Si23": [-1.56, 0.62, 0.71], "Si6": [0.15, -1.94, 1.37], "N63": [-1.7, 2.07, -0.15], "N62": [1.2, -2.5, 0.04], "N88": [-1.14, 1.56, 2.1], "N104": [1.12, -1.14, 2.52], "Si52": [-2.63, -1.66, 0.09], "N77": [-3.25, 0.1, 0.21], "N80": [3.14, -0.41, -1.12], "Si15": [2.88, -1.97, -0.33], "N61": [1.74, 1.13, -2.92], "N124": [-2.76, -1.69, -1.6], "Si26": [-1.96, 2.9, 1.37], "Si25": [-3.46, -0.12, -1.59], "N73": [-2.71, 1.11, -2.54], "Si19": [-2.67, 2.47, -1.49], "Si1": [-1.12, -2.89, 3.19], "N102": [-2.58, -2.07, 3.68], "N69": [-0.02, -2.6, 4.55], "N109": [-1.55, -4.51, 2.93]}}, "change of HSE06's formation energy in a cell of twice the area, eV": 0.09, "higher_forms_without_the_electronic_search": {"HSE06": [{"eV_higher": 0.1, "net_spin_moment_mu_B": 0}], "r²SCAN": [{"eV_higher": 1.44, "net_spin_moment_mu_B": 0, "new_bonds_angstrom": {"Si6–N113": 1.87, "Si8–N94": 1.73, "Si13–O182": 1.8}, "broken_bonds_angstrom": {"Si8–N113": 2.69, "Si23–N77": 2.81}}]}}, {"charge": "0", "formation_energy_eV": {"HSE06": 2.61, "HISS": 2.85, "r²SCAN": 2.62}, "in_HSE06": {"net_spin_moment_mu_B": 1, "atoms": [{"atom": "Si23", "bonds_angstrom": {"N63": 1.74, "N88": 1.773, "Si6": 2.504}, "bond_angles_degrees": [83.9, 105.5, 133.9], "iao_charge": 0.69, "iao_charge_in_the_clean_stack": 1.46}, {"atom": "Si6", "bonds_angstrom": {"N95": 1.709, "N104": 1.718, "N62": 1.778, "Si23": 2.504}, "bond_angles_degrees": [99.1, 102.8, 107.8, 108.4, 111.2, 124.8], "iao_charge": 1.15, "iao_charge_in_the_clean_stack": 1.46}, {"atom": "N77", "bonds_angstrom": {"Si25": 1.74, "Si28": 1.746, "Si52": 1.778}, "bond_angles_degrees": [88.1, 104.0, 162.1], "iao_charge": -1.12, "iao_charge_in_the_clean_stack": -1.03}], "distances_across_the_defect_angstrom": {"Si23–Si6": 2.5}, "broken_bonds_angstrom": {"Si23–N77": 3.24}, "largest_move_of_a_host_atom_angstrom": {"within 5 Å": 1.05, "beyond": 0.14}, "hirshfeld_spins": {"Si23": 0.54, "Si6": 0.13}, "hyperfine_couplings_MHz": [{"atom": "Si23", "isotope": "Si-29", "isotropic": -518.3, "principal_values": [-636.7, -463.5, -454.7]}, {"atom": "Si6", "isotope": "Si-29", "isotropic": -254.3, "principal_values": [-288.3, -238.0, -236.6]}, {"atom": "N63", "isotope": "N-14", "isotropic": 13.8, "principal_values": [11.0, 11.4, 19.0]}, {"atom": "N95", "isotope": "N-14", "isotropic": 13.3, "principal_values": [11.2, 11.4, 17.1]}], "localised_orbitals": [{"eV": 1.42, "spin": "up", "filling": 1.0, "share_on_the_near_atoms": 0.87, "largest_shares": {"Si23": 0.47, "Si6": 0.14, "N63": 0.07}}, {"eV": 3.65, "spin": "down", "filling": 0.0, "share_on_the_near_atoms": 0.79, "largest_shares": {"Si23": 0.45, "Si6": 0.13}}], "included_correction_for_periodic_images_eV": 0.0, "near_atoms_angstrom": {"Si23": [-0.22, 1.14, 0.47], "Si6": [0.26, -1.27, 0.91], "N63": [-1.6, 2.0, -0.16], "N62": [1.22, -2.33, -0.15], "N95": [-1.2, -2.04, 1.38], "N88": [-0.76, 1.81, 2.02], "N104": [1.1, -1.12, 2.4], "Si52": [-2.61, -1.74, 0.32], "N77": [-3.22, -0.07, 0.26], "N124": [-2.55, -1.78, -1.45], "N80": [3.25, -0.42, -1.16], "Si15": [2.95, -1.97, -0.41], "N61": [1.81, 1.12, -2.92], "Si25": [-3.33, -0.24, -1.47], "Si26": [-1.9, 2.84, 1.32], "N73": [-2.64, 1.03, -2.49], "Si19": [-2.59, 2.41, -1.46], "Si28": [-4.13, 1.37, 0.61]}}, "change of HSE06's formation energy in a cell of twice the area, eV": -0.04, "higher_forms_without_the_electronic_search": {"r²SCAN": [{"eV_higher": 0.74, "net_spin_moment_mu_B": 1, "broken_bonds_angstrom": {"Si52–N77": 2.88}}, {"eV_higher": 0.97, "net_spin_moment_mu_B": 1, "new_bonds_angstrom": {"Si6–Si23": 2.43}}]}}, {"charge": "−1", "formation_energy_eV": {"HSE06": 5.59, "HISS": 6.48, "r²SCAN": 5.0}, "in_HSE06": {"net_spin_moment_mu_B": 0, "atoms": [{"atom": "Si23", "bonds_angstrom": {"N63": 1.838, "N88": 1.873, "Si6": 2.553}, "bond_angles_degrees": [78.6, 97.4, 117.7], "iao_charge": 0.34, "iao_charge_in_the_clean_stack": 1.46}, {"atom": "Si6", "bonds_angstrom": {"N95": 1.738, "N104": 1.76, "N62": 1.835, "Si23": 2.553}, "bond_angles_degrees": [99.1, 99.3, 103.5, 106.8, 119.3, 123.9], "iao_charge": 1.0, "iao_charge_in_the_clean_stack": 1.46}, {"atom": "N77", "bonds_angstrom": {"Si25": 1.735, "Si28": 1.741, "Si52": 1.774}, "bond_angles_degrees": [88.4, 104.0, 163.3], "iao_charge": -1.11, "iao_charge_in_the_clean_stack": -1.03}], "distances_across_the_defect_angstrom": {"Si23–Si6": 2.55}, "broken_bonds_angstrom": {"Si23–N77": 3.57}, "largest_move_of_a_host_atom_angstrom": {"within 5 Å": 1.37, "beyond": 0.15}, "localised_orbitals": [{"eV": 2.48, "spin": "both", "filling": 1.0, "share_on_the_near_atoms": 0.85, "largest_shares": {"Si23": 0.45, "Si6": 0.17}}], "included_correction_for_periodic_images_eV": 0.09, "near_atoms_angstrom": {"Si23": [0.05, 1.33, 0.41], "Si6": [0.23, -1.17, 0.87], "N63": [-1.58, 1.98, -0.16], "N62": [1.23, -2.33, -0.15], "N95": [-1.19, -2.05, 1.38], "N88": [-0.75, 1.82, 2.03], "N104": [1.09, -1.12, 2.4], "Si52": [-2.58, -1.74, 0.33], "N77": [-3.23, -0.09, 0.26], "N124": [-2.55, -1.78, -1.46], "N80": [3.26, -0.43, -1.17], "Si15": [2.94, -1.97, -0.41], "Si26": [-1.88, 2.79, 1.31], "N61": [1.81, 1.12, -2.94], "Si25": [-3.32, -0.24, -1.46], "N73": [-2.64, 1.03, -2.49], "Si19": [-2.57, 2.39, -1.44], "Si28": [-4.12, 1.37, 0.61]}}, "change of HSE06's formation energy in a cell of twice the area, eV": -0.03}], "to_add_to_HSE06's_formation_energies_eV": {"with N from amorphous Si₃N₄ that is in equilibrium with the element Si": -1.57}, "agreement_of_the_functionals": {"formation_energies_of_one_sign": "2 of 5"}, "run_times": ["r²SCAN relaxation in our DFT code, 2 runs (255 to 256 atoms): 40 to 106 s each on 16 vCPUs (AMD EPYC, AMD EPYC 9755).", "search of the defect's forms with the learned potential PET-MAD, 2 runs (255 atoms): 327 to 365 s each on 16 vCPUs (AMD EPYC).", "r²SCAN single point with a search for lower states in our DFT code, 2 runs (255 to 256 atoms): 75 to 271 s each on 16 vCPUs (AMD EPYC, AMD EPYC 9755).", "r²SCAN rough single points on the proposed forms in our DFT code, 3 runs (255 atoms): 44 to 99 s each on 16 vCPUs (AMD EPYC, AMD EPYC 9755).", "r²SCAN relaxation in our DFT code, 25 runs (255 to 256 atoms): 9 to 20 s each on one H100.", "relaxations with a learned potential, and not DFT, 9 runs (255 atoms): 8 to 22 s each on one shared H100.", "r²SCAN single point with a search for lower states in our DFT code, 6 runs (255 atoms): 10 to 14 s each on one H100.", "HSE06 relaxation in our DFT code (256 atoms): 243 s on 16 vCPUs (AMD EPYC).", "HSE06 single point with a search for lower states in our DFT code (256 atoms): 25 s on one H200.", "HSE06 relaxation in our DFT code, 11 runs (255 to 511 atoms): 12 to 62 s each on one H100.", "HSE06 single point with a search for lower states in our DFT code, 10 runs (255 atoms): 25 to 55 s each on one H100.", "HISS single point with a search for lower states in our DFT code, 5 runs (255 atoms): 39 to 48 s each on one H100.", "HISS single point with a search for lower states in our DFT code (256 atoms): 45 s on one H200.", "TASK single point with a search for lower states in our DFT code, 5 runs (255 atoms): 10 to 13 s each on one H100.", "TASK single point with a search for lower states in our DFT code (256 atoms): 76 s on 16 vCPUs (AMD EPYC).", "HSE06 relaxation in our DFT code (512 atoms): 19 s on one H200."]}